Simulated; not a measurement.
{"formula": "CaH2", "space_group": "Pnma", "property": "relaxed structure and ground state", "method": {"name": "RPBE", "program": "dft", "in_general": "The crystal is relaxed with density functional theory in a plane-wave PAW code, using RPBE, a GGA functional, with spin. DFT starts from a learned potential's guess (PET-MAD or PET-OMat) where that lies near the starting structure, and from the starting structure too where the guess goes far. A few collinear magnetic orders are tried wherever a moment survives, and the relaxation keeps the starting symmetry unless such an order lowers it. All this is at 0 K, for perfectly ordered crystals, without zero-point energy, spin–orbit coupling, a Hubbard U or long-range dispersion forces."}, "structure": {"cell": {"a": 5.997, "b": 3.626, "c": 6.855}, "sites": [["Ca", "4c", 0.2393, 0.25, 0.1091], ["H", "4c", 0.3563, 0.25, 0.427], ["H", "4c", 0.4747, 0.25, 0.8251]], "relaxed_in": "RPBE", "starting_structure": "a measured one from the Crystallography Open Database", "before_relaxation": {"space_group": "Pnma", "cell": {"a": 5.97, "b": 3.602, "c": 6.834}, "sites": [["Ca", "4c", 0.2396, 0.25, 0.1099], ["H", "4c", 0.362, 0.25, 0.428], ["H", "4c", 0.471, 0.25, 0.828]]}}, "values": {"volume_Å3_per_atom": 12.42, "density_g_per_cm3": 1.88, "formation_energy_eV_per_atom": -0.476, "band_gap_eV": 3.13, "least_direct_gap_eV": 3.8, "magnetic_order": "none"}, "measured": ["Measured at 150 K: a = 5.970 Å, b = 3.602 Å and c = 6.834 Å (Lang et al., Journal of the American Chemical Society, 2010; COD 4103660). The relaxed volume is 1.4% larger. In the measured cell, the relaxed fractional coordinates put every atom within 0.04 Å of its measured place."], "notes_on_the_results": {"notes": ["Relaxed CaH₂: space group Pnma, 12 atoms in the primitive cell, 12.42 Å³ per atom, 1.88 g/cm³", "Neighbours: Ca has 9 H at 2.27 to 2.67 Å. H1 has 4 Ca (2 at 2.27, 1 at 2.29 and 1 at 2.31 Å). H2 has 5 Ca (1 at 2.40, 2 at 2.54 and 2 at 2.67 Å). The shortest Ca–Ca distance is 3.57 Å.", "Formation energy: −0.476 eV per atom, from fcc Ca (space group Fm-3m) and H₂ molecules.", "Magnetism: no moments survive from a start with parallel spins.", "Band gap (RPBE): 3.13 eV, indirect, from a point near k = (0.33, 0, 0) to a point near k = (0.44, 0.37, 0). The least direct gap is 3.80 eV, at a point near k = (0.2, 0, 0.33). Here k is in the reciprocal axes of the conventional cell."]}, "run_times": {"this_calculation": ["RPBE single point, 2 runs (12 atoms): 8 s (60 k-points, spin-polarised) and 8 s (240 k-points) on 4 vCPUs (Intel Xeon).", "RPBE relaxation (12 atoms, 60 k-points, 7 steps): 8 s on 4 vCPUs (Intel Xeon).", "RPBE single point with band energies, 4 runs (12 atoms, 60 k-points): from 4 s (bands at 10 k-points) to 11 s (bands at 104 k-points) on 4 vCPUs (Intel Xeon), summing to 29 s.", "Together these used 3.5 vCPU-minutes."]}}